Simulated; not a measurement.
{"material": "amorphous Ga₂₉Sn₂₈In₂₂Zn₂₁ oxide", "nominal_atomic_percent": {"Ga": 11.44, "In": 8.68, "O": 60.55, "Sn": 11.05, "Zn": 8.28}, "how_its_cells_were_made": "The learned potential PET-MAD-S 1.6 cooled 6 melts of about 99 atoms (starting temperature 3300 to 4000 K) at 75 to 220 K/ps, with its pressure corrected to DFT's, to 45% of their starting temperature, and then to 300 K in a few ps. VASP, in r²SCAN+rVV10 without spin, then relaxed each glass's atoms and volume at 0 K. Springs kept the hot anions from pairing. So fast a quench leaves more disorder than a real glass has, and the composition may really crystallise or unmix.", "cells": 6, "density": {"method": "The volume that VASP's r²SCAN+rVV10 gave after the learned potential's quench.", "known_error": "It was 4% from the measured density (root mean square) in 45 oxide glasses and dense films.", "g_per_cm3": 6.14}, "thermal_conductivity": {"method": "Calculated by the harmonic theory of Allen and Feldman, in r²SCAN+rVV10 without spin, by our plane-wave PAW DFT code. That relaxed each cell's atoms again at its volume, to 0.003 eV/Å, and found its force constants by perturbation theory, at 500 eV and Γ. They were interpolated to 4×4×4 wavevectors, with the long-ranged forces of the Born charges. A mode's diffusivity sums its couplings to the others by the heat flux, and we gave that sum's delta function a Gaussian's standard deviation of 1 to 1.1 meV, which is four spacings of the lower half of the modes. The modes have Bose–Einstein statistics, and the structure is frozen at every temperature. Anharmonicity, the long free paths of sound waves, any electrons' heat and a film's interfaces are left out.", "known_error": "It usually reads low, and it failed its check on films. For about 55 bulk oxide glasses at room temperature, it gave a median 0.8 of the measured value, and 0.65 to 1.1 for eight in ten. About a quarter of those were measured as diffusivities, which we multiplied by our own heat capacities. For 19 oxide and nitride films the median was 0.8 too, but that range was 0.5 to 1.6, and it predicted the changes between one laboratory's films no better than assuming none. In–Zn and In–Ga–Zn oxides read 0.45 to 0.75, and no oxide of Hf or Zr could be checked. Other temperatures are nearly unchecked, and the cold values can be much lower still, as Si₃N₄'s was at 100 K.", "numerical_tests": "In tests on three to fourteen oxide cells each, other k-points, a higher cutoff or HSE06 moved the value at 300 K by under 2%. Twice the atoms moved Al₂O₃'s by 2%, and SiO₂'s by −1 ± 8%. VASP's force constants, with our own sum, agreed within 3% in two cells.", "cautions": ["Some of these results are doubtful; see the notes after them."], "at_300_k_w_per_m_k": 0.796, "its_standard_error_over_the_cells": 0.008, "by_cell_at_300_k_w_per_m_k": {"1": 0.82, "2": 0.771, "3": 0.783, "4": 0.818, "5": 0.792, "6": 0.794}, "thermal_diffusivity_at_300_k_mm2_per_s": 0.313, "by_temperature_w_per_m_k": {"100 K": 0.448, "150 K": 0.59, "200 K": 0.685, "250 K": 0.751, "300 K": 0.796, "400 K": 0.852, "500 K": 0.882, "600 K": 0.9}, "notes_on_the_results": {"cautions": ["In cell 4, the Bragg reflections are near or over our limit for a glass, so there may be some crystalline order.", "In cell 1, some interpolated modes away from Γ are imaginary, and are left out."]}}, "minimum_thermal_conductivity": {"method": "Cahill and Pohl's formula, for comparison, with the speeds of sound from Voigt's averages of VASP's r²SCAN+rVV10 elastic constants. For those a learned potential proposed how the ions follow a strain.", "known_error": "For about 75 oxides and nitrides, the value at 300 K was a median 1.0 times the measured one, and 0.7 to 1.6 for eight in ten. Such cells' Young's moduli average about a fifth under the measured ones, so the speeds are probably a tenth low.", "longitudinal_and_transverse_speeds_km_per_s": [5.22, 2.65], "at_300_k_w_per_m_k": 0.96, "at_high_temperature_w_per_m_k": 1.1}, "thermodynamics": {"method": "Our harmonic sums over the same r²SCAN+rVV10 modes of our DFT code, at constant volume.", "known_error": "They weren't checked against measurements. They leave out anharmonicity, expansion, the glass transition and the configurational entropy.", "heat_capacity_j_per_g_k": {"100 K": 0.181, "150 K": 0.266, "200 K": 0.331, "250 K": 0.379, "300 K": 0.414, "400 K": 0.459, "500 K": 0.485, "600 K": 0.5}, "vibrational_entropy_at_300_k_j_per_k_and_mole_of_atoms": 20.8, "zero_point_energy_mev_per_atom": 65.7}, "vibrations": {"method": "Our sums over the same harmonic r²SCAN+rVV10 modes and Allen–Feldman diffusivities of our DFT code, with the cells pooled. A participation ratio is 1 where all atoms share a mode's energy equally.", "known_error": "They weren't checked against measurements. In four cells of various glasses, VASP's wavenumbers agreed within about 5 cm⁻¹ (root mean square). So small a cell describes the lowest band poorly, and overstates a localised mode's participation ratio.", "columns": ["per cent of the modes", "their mean diffusivity in mm²/s", "per cent of the conductivity at 300 K", "their mean participation ratio at Γ", "per cent of the infrared intensity at Γ, by the Born charges of every cell"], "by_wavenumber_per_cm": {"0 to 50": [1.5, 0.932, 6.0, 0.15, 0.2], "50 to 100": [8.4, 0.47, 16.3, 0.26, 1.0], "100 to 150": [11.1, 0.414, 18.6, 0.33, 1.9], "150 to 200": [10.0, 0.385, 15.2, 0.39, 4.2], "200 to 250": [9.1, 0.328, 11.3, 0.4, 5.6], "250 to 300": [8.2, 0.243, 7.2, 0.39, 6.8], "300 to 350": [6.8, 0.205, 4.7, 0.33, 10.0], "350 to 400": [5.5, 0.19, 3.3, 0.24, 8.9], "400 to 450": [5.3, 0.209, 3.3, 0.23, 12.0], "450 to 500": [5.8, 0.224, 3.6, 0.24, 13.1], "500 to 550": [6.0, 0.225, 3.4, 0.23, 11.5], "550 to 600": [5.7, 0.217, 2.8, 0.23, 7.6], "600 to 650": [5.0, 0.187, 1.9, 0.19, 6.1], "650 to 700": [4.9, 0.16, 1.5, 0.17, 5.5], "700 to 750": [3.4, 0.117, 0.7, 0.11, 2.8], "750 to 800": [2.4, 0.055, 0.2, 0.06, 2.0], "800 to 850": [0.9, 0.022, 0.0, 0.03, 0.6]}}, "dielectric_response": {"method": "Perturbation theory in r²SCAN+rVV10 by our DFT code, on a shifted 2×2×2 mesh, with the ions' part from the harmonic modes at Γ. One soft mode can dominate that part in a cell, so these are medians over every cell.", "known_error": "These weren't themselves checked against measurements. In 356 oxide cells both constants were a median 2% above those of a method in VASP, whose static constant erred by about 25% against measured oxides. That one was 1.6 to 1.8 times too high for five of nine films with much La or Zr, and only 0.4 to 0.6 of the four highest measured constants, those of Nb₂O₅, SrTa₂O₆, LaLuO₃ and a bismuth borate.", "electronic_dielectric_constant": 4.12, "static_dielectric_constant": 13.3, "mean_born_charges_e": {"Ga": 2.99, "In": 3.26, "O": -2.06, "Sn": 3.99, "Zn": 2.16}}, "notes_on_the_results": {"remarks": ["1 of the 6 melts showed Bragg peaks at first, and ended amorphous only when cooled again, faster."]}, "run_times": ["r²SCAN+rVV10 relaxation, perturbation theory with a field and Allen–Feldman sums in our DFT code, 6 runs (99 to 101 atoms): 624 to 791 s each on 16 vCPUs (AMD EPYC)."]}